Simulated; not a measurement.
{"formula": "TlCuScBr6", "space_group": "C2", "property": "electric field gradients and quadrupole couplings", "method": {"name": "r²SCAN+U+rVV10 (U = 3 eV on Cu)", "program": "dft", "known_error": "In our tests on 74 crystals, none a known magnet or with a U, 83 quadrupole couplings lay typically 10% from the measured ones, but small ones can be far off, and in four salts with nearly degenerate d orbitals Fe's Mössbauer splittings were mostly 1.6 to 3 times too large."}, "notes": ["The gradients are for atoms at rest. Vzz is the tensor's principal value of largest size. A coupling is the size of eQVzz/h, for the isotope's tabulated quadrupole moment Q (Stone, IAEA, INDC(NDS)-0833, 2021). A site's number counts its element's sites in the structure's order.", "Spin–orbit coupling is left out, which can move the gradients at and beside Tl. In our tests it moved some heavy elements' by next to nothing, and Bi's in Bi₂Se₃ by over half.", "We haven't compared a gradient at Tl with measurement, so the known error doesn't cover it.", "The gradients are those of the magnetic state, whose order, uneven filling of the orbitals or slight distortion can give a site a gradient or an asymmetry that the structure's symmetry forbids. Where it makes a site's atoms differ, the largest is given. An NQR line leaves out the hyperfine field of that order, which would split it.", "The remaining notes are on the crystal's structure and ground state.", "In our tests on five chlorides and bromides, the gap in r²SCAN with a U was up to 1.5 eV too narrow.", "r²SCAN+U+rVV10 can choose the wrong magnetic order, or give one to a crystal that really has none.", "Where Cu is beyond divalent, the gap and the moments can be false: r²SCAN with a U gave both to LaCuO₃, whose films are paramagnetic metals (Wang et al., arXiv:2504.07369, 2025).", "With a U, an order of the d orbitals can distort a crystal far more than it really does."], "caution": "Some of these results are doubtful; see the notes after them.", "values": {"sites": {"Tl": {"Vzz_1e21_V_per_m2": -2.48, "asymmetry": 0.91}, "Cu": {"Vzz_1e21_V_per_m2": -11.2, "asymmetry": 0.0, "Vzz_axis": "at 83° to its shortest bond (to Br)", "isotope": "63Cu", "quadrupole_coupling_size_MHz": 59.7, "highest_NQR_line_MHz": 29.8}, "Sc": {"Vzz_1e21_V_per_m2": -1.65, "asymmetry": 0.58, "isotope": "45Sc", "quadrupole_coupling_size_MHz": 8.77, "highest_NQR_line_MHz": 1.81}, "Br1": {"Vzz_1e21_V_per_m2": 21.4, "asymmetry": 0.86, "isotope": "79Br", "quadrupole_coupling_size_MHz": 159, "highest_NQR_line_MHz": 89.0}, "Br2": {"Vzz_1e21_V_per_m2": 9.44, "asymmetry": 0.56, "isotope": "79Br", "quadrupole_coupling_size_MHz": 70.5, "highest_NQR_line_MHz": 37.1}, "Br3": {"Vzz_1e21_V_per_m2": -23.1, "asymmetry": 0.78, "isotope": "79Br", "quadrupole_coupling_size_MHz": 173, "highest_NQR_line_MHz": 94.6}}}, "structure": {"cell": {"a": 7.166, "b": 11.219, "c": 6.961, "beta": 95.92}, "sites": [["Tl", "2a", 0, 0, 0], ["Cu", "2b", 0, 0.3155, 0.5], ["Sc", "2b", 0, 0.6613, 0.5], ["Br", "4c", 0.1165, 0.4727, 0.7231], ["Br", "4c", 0.1814, 0.7962, 0.7523], ["Br", "4c", 0.1903, 0.165, 0.6859]], "relaxed_in": "r²SCAN+U+rVV10 (U = 3 eV on Cu)", "starting_structure": "a calculated one from the Alexandria database"}, "ground_state": {"method": "r²SCAN+U+rVV10", "program": "dft", "energy_above_hull_meV_per_atom": 49, "magnetic_order": "antiferromagnetic"}, "notes_on_the_results": {"notes": ["By Löwdin's projections, Cu's d orbitals hold 9.54 electrons, and dxy + dx²−y² − (dxz + dyz)/2 − dz² is −0.42, with z along the axis of Vzz. These counts move charge from anions to cations, so they compare only between sites with like neighbours, and to about 0.03 electron. A positive imbalance makes Vzz more positive, but uneven p orbitals, which aren't counted, often outweigh it.", "Where the asymmetry is near 1, Vzz's sign and axis say little.", "The remaining notes are on the crystal's structure and ground state.", "The crystal's relaxation began in space group P312 with 9 atoms in the primitive cell, and didn't keep that symmetry.", "The electrons with a U may settle in several states, and this is the lowest that a search found in this cell."]}, "run_times": {"this_property": ["r²SCAN+U+rVV10 single point with electric field gradients (18 atoms, 98 k-points, spin-polarised): 27 s on 16 vCPUs (AMD EPYC).", "r²SCAN+U+rVV10 single point (18 atoms, 98 k-points, spin-polarised): 35 s on 16 vCPUs (AMD EPYC).", "Together these used 17 vCPU-minutes."]}}